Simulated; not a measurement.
{"formula": "C10H10N2O2S", "space_group": "Cc", "property": "orbital make-up of the electronic states", "method": {"name": "r²SCAN+rVV10, with Löwdin's projections of the states", "program": "our DFT code", "known_error": "In our tests on 61 crystals, our DFT code and VASP agreed within 0.05 eV on a centre and 1 point on a share nine times in ten, but another choice of orbitals often changes a share by 10 to 60% of itself, and typically moves a centre by 0.1 eV, or by 0.3 for an early metal's d and 0.7 for a metal's p."}, "notes": ["Our DFT code projects the states on free atoms' orbitals, made orthogonal by Löwdin's method, and our own script averages over energy, so counts and shares are approximate.", "A shell's centre is the mean energy of the middle 80% of its filled states, over all its element's atoms, and its marks are the means around their 10% and 90% points. Its count includes its share of the bonds, so a formally empty shell has one too.", "Energies are from the valence-band top, and states are counted down to −12 eV. A shell may have gaps between its marks, so its centre is a mean and needn't be a level. Weight in a distant band can pull a mark far out, and the centre too.", "The shares of the highest filled and the lowest empty state are means over any states that are degenerate with them. Those within 0.3 eV can differ, since a flatter band nearby can outweigh that state.", "The rest of the states lies in shells that aren't named, such as most elements' outer s, or in no orbital, as between the atoms.", "The remaining notes are on the crystal's structure and ground state.", "In a crystal of molecules, the gap in r²SCAN+rVV10 was typically 35 to 45% narrower than by G₀W₀ in our tests."], "caution": "Some of these results are doubtful; see the notes after them.", "values": {"filled_shells": {"C 2p": {"electrons_per_atom": 2.6, "centre_eV": -5.2, "lower_mark_eV": -9.1, "upper_mark_eV": -1.3}, "H 1s": {"electrons_per_atom": 0.6, "centre_eV": -5.85, "lower_mark_eV": -9.6, "upper_mark_eV": -3.2}, "O 2p": {"electrons_per_atom": 4.3, "centre_eV": -4.26, "lower_mark_eV": -7.9, "upper_mark_eV": -1.6}, "N 2p": {"electrons_per_atom": 3.7, "centre_eV": -5.17, "lower_mark_eV": -10.4, "upper_mark_eV": -1.3}, "S 3p": {"electrons_per_atom": 3.8, "centre_eV": -3.0, "lower_mark_eV": -6.7, "upper_mark_eV": -0.2}}, "shares_within_0.3_eV_of_the_valence_band_top_percent": {"C 2p": 55, "S 3p": 32, "N 2p": 9, "H 1s": 1, "O 2p": 1, "the rest": 2}, "shares_within_0.3_eV_of_the_conduction_band_bottom_percent": {"C 2p": 74, "N 2p": 9, "S 3p": 5, "H 1s": 1, "O 2p": 1, "the rest": 9}, "shares_of_the_highest_filled_state_percent": {"C 2p": 48, "S 3p": 39, "N 2p": 10, "O 2p": 1, "H 1s": 1, "the rest": 2}, "shares_of_the_lowest_empty_state_percent": {"C 2p": 75, "N 2p": 9, "S 3p": 6, "H 1s": 1, "the rest": 10}}, "structure": {"cell": {"a": 8.557, "b": 13.447, "c": 9.479, "beta": 114.01}, "sites": [["C", "4a", 0, 0.0012, 0], ["C", "4a", 0.0404, 0.2585, 0.7913], ["C", "4a", 0.0523, 0.3236, 0.1744], ["C", "4a", 0.0638, 0.2849, 0.3157], ["C", "4a", 0.1583, 0.4002, 0.1682], ["C", "4a", 0.1841, 0.3197, 0.4556], ["C", "4a", 0.2799, 0.4336, 0.3085], ["C", "4a", 0.3069, 0.0063, 0.2452], ["C", "4a", 0.2963, 0.3935, 0.4513], ["C", "4a", 0.3722, 0.0977, 0.1931], ["H", "4a", -0.0234, 0.2263, 0.3154], ["H", "4a", 0.0759, 0.2136, 0.895], ["H", "4a", 0.1552, 0.2798, 0.7756], ["H", "4a", 0.1478, 0.4306, 0.0589], ["H", "4a", 0.1921, 0.2892, 0.564], ["H", "4a", 0.2397, 0.0276, 0.3166], ["H", "4a", 0.4152, 0.0393, 0.819], ["H", "4a", 0.4422, 0.4639, 0.7609], ["H", "4a", 0.4531, 0.2812, 0.1898], ["H", "4a", 0.4578, 0.2058, 0.5675], ["O", "4a", 0.3521, 0.1179, 0.0628], ["O", "4a", 0.4592, 0.1537, 0.3171], ["N", "4a", 0.4108, 0.5016, 0.3439], ["N", "4a", 0.4351, 0.4364, 0.5698], ["S", "4a", 0.1795, 0.0737, 0.5888]], "relaxed_in": "r²SCAN+rVV10", "starting_structure": "a measured one from the Crystallography Open Database"}, "ground_state": {"method": "r²SCAN+rVV10", "program": "our DFT code", "energy_above_hull_meV_per_atom": 210, "magnetic_order": "none"}, "notes_on_the_results": {"notes": ["What a shell has below the lowest energy that is counted, as in the 2s bands of N, O and F, is left out, so its count can be short. That limit may run through a band here, so the marks and centres of N 2p may depend on it.", "The remaining notes are on the crystal's structure and ground state.", "Its volume ends 8% smaller and its cell's a ends 8% shorter than in the measured structure from which it began. The calculation leaves out thermal and zero-point expansion."]}, "run_times": {"this_property": ["Our DFT code, r²SCAN+rVV10 single point with density of states (50 atoms, 48 k-points, 448-point k-mesh for the density of states): 2.8 min on 16 vCPUs (AMD EPYC)."]}}